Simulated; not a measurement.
{"formula": "ZnGa7", "space_group": "Fm-3m", "property": "orbital make-up of the electronic states", "method": {"name": "r²SCAN, with Löwdin's projections of the states", "program": "our DFT code", "known_error": "In our tests on 61 crystals, our DFT code and VASP agreed within 0.05 eV on a centre and 1 point on a share nine times in ten, but another choice of orbitals often changes a share by 10 to 60% of itself, and typically moves a centre by 0.1 eV, or by 0.3 for an early metal's d and 0.7 for a metal's p."}, "notes": ["Our DFT code projects the states on free atoms' orbitals, made orthogonal by Löwdin's method, and our own script averages over energy, so counts and shares are approximate.", "A shell's centre is the mean energy of the middle 80% of its filled states, over all its element's atoms, and its marks are the means around their 10% and 90% points. Its count includes its share of the bonds, so a formally empty shell has one too.", "In our tests against measurement (in arXiv:1505.05245 and arXiv:2007.11150), r²SCAN put the d states of Zn and Cd 1.6 to 3.2 eV too high.", "Energies are from the Fermi level, and states are counted down to −17 eV. A shell may have gaps between its marks, so its centre is a mean and needn't be a level. Weight in a distant band can pull a mark far out, and the centre too.", "Densities of states are of both spins, and are converged to about 5%, except beside narrow peaks and in dips. Those at the Fermi level are averaged over about 0.1 eV, so beside a steep edge they take in its tail.", "The rest of the states lies in shells that aren't named, such as most elements' outer s, or in no orbital, as between the atoms. Most metals' empty p shells aren't projected on, so their neighbours' counts and shares take in part of that weight."], "values": {"filled_shells": {"Zn 3d": {"electrons_per_atom": 10.0, "centre_eV": -7.72, "lower_mark_eV": -7.9, "upper_mark_eV": -7.3}, "Ga 4s": {"electrons_per_atom": 1.2, "centre_eV": -5.36, "lower_mark_eV": -10.3, "upper_mark_eV": -1.1}, "Ga 4p": {"electrons_per_atom": 1.9, "centre_eV": -4.57, "lower_mark_eV": -9.5, "upper_mark_eV": -0.8}}, "states_at_the_fermi_level_per_eV_per_atom": 0.33, "mean_states_per_eV_per_atom_in_ranges_from_the_fermi_level": {"−1.5 to 0 eV": 0.34, "−0.3 to 0 eV": 0.29, "0 to 0.3 eV": 0.37, "0 to 1.5 eV": 0.38}, "shares_at_the_fermi_level_percent": {"Ga 4p": 60, "Ga 4s": 31, "the rest": 9}, "states_at_the_fermi_level_per_eV_per_atom_of_its_element": {"Zn 3d": 0.011, "Ga 4s": 0.12, "Ga 4p": 0.23}}, "structure": {"cell": {"a": 8.222}, "sites": [["Zn", "4a", 0, 0, 0], ["Ga", "4b", 0.5, 0.5, 0.5], ["Ga", "24d", 0, 0.25, 0.25]], "relaxed_in": "r²SCAN", "starting_structure": "a calculated one from the Alexandria database"}, "ground_state": {"method": "r²SCAN", "program": "our DFT code", "energy_above_hull_meV_per_atom": 135, "magnetic_order": "none"}, "notes_on_the_results": {"notes": ["Within 1.5 eV of the Fermi level the density of states, per eV and atom and averaged over about 0.1 eV, is highest (0.42) at +1.45 eV. Within 1.5 eV of the Fermi level it is lowest (0.27) at −0.25 eV."]}, "run_times": {"this_property": ["Our DFT code, r²SCAN single point with density of states (8 atoms, 8×8×8 k-mesh, 14×14×14 k-mesh for the density of states): 21 s on 4 vCPUs (AMD EPYC)."]}}